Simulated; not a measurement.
{"formula": "LaCuW2O8", "space_group": "P-1", "property": "Seebeck coefficient against doping and temperature", "of": {"carriers": "holes"}, "method": {"name": "Boltzmann equation at a constant relaxation time, on HSE06's bands with spin–orbit coupling, as our own script fitted them to its levels and r²SCAN's", "program": "The DFT code and BoltzTraP2 26.3.1", "known_error": "In our only tests with gaps over 1 eV in r²SCAN, on three oxides and TiCoSb, whose gaps reach 2.2 eV, it fell short of all 14 measured coefficients, typically by a third."}, "notes": ["BoltzTraP2 interpolated the bands from 297 k-points that symmetry leaves distinct, and misses further points near the edges by about 1 meV.", "Each mass is that of one parabolic band with as many holes and the same conductivity or Seebeck coefficient.", "The values without an axis are for grains of all orientations side by side. In so low a symmetry the axes are the conductivity's principal ones, which are found anew at each doping and temperature.", "While one sign of carrier conducts, the coefficient depends on how the relaxation time changes with energy, and not on its length. The second set of values has scattering in proportion to the density of states, which in doped crystals missed measurements by more, nearly always falling short, and sometimes had the wrong sign.", "The highest power factor is sought among the dopings of 10¹⁷ to 10²¹ per cm³ that give the coefficient the carriers' own sign, and leave the Fermi level within 0.5 eV of the gap.", "Doping only moves the Fermi level in the static crystal's bands, which is crude at 10²¹ per cm³. Phonon drag and polarons are left out, and whether the crystal can be so doped or so heated isn't calculated.", "The remaining notes are on the crystal's structure and ground state.", "A crystal with this formula and space group has been made, but this one began from another, predicted structure, and needn't have the same arrangement of atoms.", "r²SCAN binds monovalent Cu in oxides too weakly against divalent Cu and the metal, by about 0.1 eV for each Cu atom in our test against measurement. So it makes Cu₂O unstable against CuO and Cu, though the real one is stable.", "r²SCAN puts Cu's and Ag's filled d levels too high, so such a compound's gap is typically 0.8 to 1.5 eV too narrow, and can close."], "structure": {"cell": {"a": 4.969, "b": 6.058, "c": 6.368, "alpha": 109.22, "beta": 92.69, "gamma": 110}, "sites": [["La", "1a", 0, 0, 0], ["Cu", "1f", 0.5, 0, 0.5], ["W", "2i", 0.2441, 0.477, 0.6627], ["O", "2i", 0.022, 0.6854, 0.6568], ["O", "2i", 0.0174, 0.2599, 0.7705], ["O", "2i", 0.4694, 0.299, 0.5217], ["O", "2i", 0.4863, 0.7207, 0.9109]], "relaxed_in": "r²SCAN", "starting_structure": "a calculated one from the Alexandria database"}, "values": {"net_doping_per_cm3": [1e+18, 1e+19, 1e+20, 1e+21], "seebeck_coefficient_microvolt_per_K": {"300 K": [671, 473, 279, 103], "600 K": [742, 544, 346, 151], "900 K": [770, 572, 373, 173]}, "seebeck_coefficient_with_scattering_by_density_of_states_microvolt_per_K": {"300 K": [606, 409, 219, 66], "600 K": [695, 497, 300, 111], "900 K": [735, 536, 338, 141]}, "seebeck_coefficient_by_axis_microvolt_per_K": {"best conducting": {"300 K": [675, 477, 282, 106], "600 K": [746, 547, 349, 154], "900 K": [772, 574, 375, 175]}, "second": {"300 K": [674, 476, 281, 100], "600 K": [740, 542, 343, 147], "900 K": [767, 568, 370, 169]}, "third": {"300 K": [637, 439, 244, 84], "600 K": [729, 531, 334, 151], "900 K": [769, 571, 373, 178]}}, "conductivity_over_relaxation_time_1e18_per_ohm_m_s": {"300 K": [0.0074, 0.074, 0.72, 6.2], "600 K": [0.0055, 0.054, 0.54, 4.7], "900 K": [0.004, 0.04, 0.4, 3.5]}, "conductivity_over_relaxation_time_by_axis_1e18_per_ohm_m_s": {"best conducting": {"300 K": [0.013, 0.13, 1.2, 11], "600 K": [0.0096, 0.096, 0.95, 8.4], "900 K": [0.0072, 0.072, 0.71, 6.3]}, "second": {"300 K": [0.0076, 0.076, 0.75, 6.4], "600 K": [0.0056, 0.056, 0.55, 4.7], "900 K": [0.0041, 0.04, 0.4, 3.5]}, "third": {"300 K": [0.002, 0.02, 0.18, 1.2], "600 K": [0.0012, 0.012, 0.11, 0.93], "900 K": [0.00085, 0.0084, 0.083, 0.72]}}, "fermi_level_below_the_valence_band_top_eV": {"300 K": [-0.14, -0.08, -0.01, 0.07], "600 K": [-0.34, -0.22, -0.1, 0.04], "900 K": [-0.56, -0.38, -0.2, -0.01]}, "conductivity_mass_in_electron_masses": {"300 K": [3.8, 3.8, 3.9, 4.6], "600 K": [5.2, 5.2, 5.2, 6.0], "900 K": [7.0, 7.0, 7.1, 8.0]}, "seebeck_mass_in_electron_masses": {"300 K": [4.0, 4.0, 4.0, 3.7], "600 K": [3.4, 3.4, 3.4, 3.1], "900 K": [2.8, 2.8, 2.8, 2.5]}, "highest_power_factor_over_relaxation_time_1e10_W_per_m_K2_s": {"300 K": 7.8, "600 K": 11, "900 K": 11}, "doping_at_that_power_factor_per_cm3": {"300 K": 4e+20, "600 K": 7e+20, "900 K": 8e+20}, "seebeck_coefficient_at_that_power_factor_microvolt_per_K": {"300 K": 161, "600 K": 187, "900 K": 197}, "gap_of_these_bands_eV": 2.63}, "ground_state": {"method": "r²SCAN", "program": "dft", "energy_above_hull_meV_per_atom": 26, "magnetic_order": "none"}, "notes_on_the_results": {"notes": ["The bands are r²SCAN's, corrected by a fit to HSE06's own levels at 49 k-points. Near the edges the fit misses a point that is left out of it by about 5 meV, on average.", "The bands have a gap of 2.63 eV, against a gap of 1.55 eV in r²SCAN with spin–orbit coupling. HSE06 places f bands only roughly, so these results would be unreliable if the narrow f bands of La lay near a band edge, which this calculation doesn't tell.", "Within 0.3 eV of their top, the valence bands have maxima at the zone-boundary point k = (0.5, −0.5, 0) (one valley). Here k is in the reciprocal axes of the conventional cell. Valleys with a barrier of under 15 meV between them count as one.", "The remaining notes are on the crystal's structure and ground state.", "Another structure of this formula, a measured one (COD 2002489) in space group P-1 too but with its atoms arranged differently, lies 13 meV per atom below the crystal."]}, "run_times": {"this_property": ["r²SCAN+SOC single point with band energies, 5 runs (12 atoms, 64 k-points): from 17 s (bands at 19 k-points) to 33 s (bands at 122 k-points) on 16 vCPUs (Intel Xeon), summing to 1.9 min.", "Gaussian-process model of a hybrid's correction to the bands, 3 runs: 2 s each on 4 vCPUs (Intel Xeon), summing to 6 s.", "HSE06+SOC single point with band energies, 2 runs (12 atoms, 36 k-points, light settings): 58 s (bands at 18 k-points) and 2.3 min (bands at 12 k-points) on 16 vCPUs (Intel Xeon).", "BoltzTraP2, band interpolation and Boltzmann transport (12 atoms, 8 bands, 297 irreducible k-points): 5 s on 4 vCPUs (Intel Xeon).", "BoltzTraP2, band interpolation and search for valleys (12 atoms, 8 bands, 297 irreducible k-points): 2 s on 4 vCPUs (Intel Xeon).", "Together these used 85 vCPU-minutes."]}}